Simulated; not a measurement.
{"formula": "Ag3SbS3", "space_group": "R3c", "property": "Raman spectrum", "method": {"name": "harmonic modes at Γ, from force constants by displacements in r²SCAN+rVV10, and Born charges and Raman tensors by perturbation theory in r²SCAN, with Placzek's formula for a powder's areas at 532 nm and 300 K, off resonance", "program": "The DFT code, with our own scripts for the modes, their symmetries and their areas", "known_error": "In our tests on 40 insulators, half of 110 measured Raman lines were met within 1.4%, and nine in ten within 7%; the line of largest area was the one that is measured strongest in 8 of 10 crystals (whose spectra we took from memory), and no efficiency was set against a measured one."}, "notes": ["Strongest means of largest area. Widths aren't calculated, and a narrow line may stand taller.", "Only a few kinds of bond are examined in naming a mode's motion, so it may also stretch others.", "Polar modes are given at their transverse frequencies, with only the Raman area that is scattered within about 15 cm⁻¹ of those. Their longitudinal and oblique waves scatter at other frequencies, and are left out of the lines, the total and the shares.", "Wavevectors q are in the reciprocal axes of the conventional cell.", "The values leave out spin–orbit coupling.", "The remaining notes are on the crystal's structure and ground state.", "A real form can lie above another if it is made at high pressure or temperature. DFT can also misrank two forms, as r²SCAN puts rutile above anatase, and hcp Co above bcc.", "r²SCAN+rVV10 puts Cu's and Ag's filled d levels too high, so such a compound's gap is typically 0.6 to 1.1 eV too narrow, and can close."], "caution": "Some of these results are doubtful; see the notes after them.", "values": {"lines_allowed_by_symmetry": 19, "strongest_line_cm-1": 315, "strongest_line_percent_of_area": 32, "strongest_line_efficiency_1e-9_per_cm_per_sr": 6200, "total_efficiency_1e-9_per_cm_per_sr": 19000, "lines": [{"frequency_cm-1": 15, "symmetry": "E", "area_percent_of_strongest": null, "kinetic_energy_and_motion": "Ag 87%"}, {"frequency_cm-1": 32, "symmetry": "E", "area_percent_of_strongest": null, "kinetic_energy_and_motion": "Ag 98%"}, {"frequency_cm-1": 32, "symmetry": "A1", "area_percent_of_strongest": null, "kinetic_energy_and_motion": "Ag 92%"}, {"frequency_cm-1": 42, "symmetry": "E", "area_percent_of_strongest": null, "kinetic_energy_and_motion": "Ag 81%"}, {"frequency_cm-1": 45, "symmetry": "A1", "area_percent_of_strongest": null, "kinetic_energy_and_motion": "Ag 85%"}, {"frequency_cm-1": 46, "symmetry": "E", "area_percent_of_strongest": null, "kinetic_energy_and_motion": "Ag 84%"}, {"frequency_cm-1": 65, "symmetry": "E", "area_percent_of_strongest": 23, "kinetic_energy_and_motion": "Ag 58%, Sb 27%"}, {"frequency_cm-1": 89, "symmetry": "E", "area_percent_of_strongest": 14, "kinetic_energy_and_motion": "Ag 42%, Sb 36%, S 22%"}, {"frequency_cm-1": 103, "symmetry": "E", "area_percent_of_strongest": 8, "kinetic_energy_and_motion": "Sb 53%, Ag 27%, S 20%"}, {"frequency_cm-1": 115, "symmetry": "A1", "area_percent_of_strongest": 25, "kinetic_energy_and_motion": "Sb 51%, Ag 36%"}, {"frequency_cm-1": 193, "symmetry": "A1", "area_percent_of_strongest": 36, "kinetic_energy_and_motion": "S 96%; stretches Ag–S"}, {"frequency_cm-1": 231, "symmetry": "E", "area_percent_of_strongest": 1, "kinetic_energy_and_motion": "S 95%; stretches Ag–S"}, {"frequency_cm-1": 235, "symmetry": "E", "area_percent_of_strongest": 2, "kinetic_energy_and_motion": "S 90%; stretches Ag–S"}, {"frequency_cm-1": 248, "symmetry": "E", "area_percent_of_strongest": 13, "kinetic_energy_and_motion": "S 70%, Ag 17%; stretches Ag–S"}, {"frequency_cm-1": 271, "symmetry": "A1", "area_percent_of_strongest": 8, "kinetic_energy_and_motion": "S 73%, Ag 25%; stretches Ag–S"}, {"frequency_cm-1": 275, "symmetry": "E", "area_percent_of_strongest": 2, "kinetic_energy_and_motion": "S 78%, Ag 21%; stretches Ag–S"}, {"frequency_cm-1": 299, "symmetry": "E", "area_percent_of_strongest": 34, "kinetic_energy_and_motion": "S 84%; stretches Sb–S"}, {"frequency_cm-1": 315, "symmetry": "A1", "area_percent_of_strongest": 100, "kinetic_energy_and_motion": "S 90%; stretches Sb–S"}, {"frequency_cm-1": 318, "symmetry": "E", "area_percent_of_strongest": 47, "kinetic_energy_and_motion": "S 84%; stretches Ag–S and Sb–S"}], "optical_modes_by_where_symmetry_allows_them": {"Raman and infrared": "6A1 + 13E", "neither Raman nor infrared": "7A2"}, "mean_electronic_permittivity": 8.53}, "structure": {"cell": {"a": 10.848, "c": 9.029}, "sites": [["Ag", "18b", 0.0858, 0.3784, 0], ["Sb", "6a", 0, 0, 0.5259], ["S", "18b", 0.1004, 0.2253, 0.6674]], "relaxed_in": "r²SCAN+rVV10", "starting_structure": "a calculated one from the Materials Project"}, "measured": ["The measured highest infrared-active phonon that isn't an LO mode is 322 cm⁻¹, seen as a shoulder, at liquid-nitrogen temperature, by infrared spectroscopy, on a powder in a CsI pellet (Soptrajanov et al., Neues Jahrbuch für Mineralogie, Abhandlungen, 1993).", "A measured frequency includes anharmonicity, which a harmonic one leaves out, and a mode that the measurement doesn't see can lie higher."], "ground_state": {"method": "r²SCAN+rVV10", "program": "dft", "energy_above_hull_meV_per_atom": 15, "magnetic_order": "none"}, "notes_on_the_results": {"notes": ["Its lines under 50 cm⁻¹ aren't counted among the strongest, in the shares or in the efficiencies. They lie close to the laser's own line, and their areas go nearly as the inverse square of an unsure frequency. As calculated, and in percent of the strongest line above 50 cm⁻¹, those areas are 6 at 15, 41 at 32, 4 at 32, 31 at 42, 104 at 45 and 43 at 46 cm⁻¹.", "In the vibration at 315 cm⁻¹, with the largest move of an atom taken as 0.1 Å, the first-order changes of length include +0.03 to +0.04 Å for Ag–S (2.44 to 2.76 Å long, and changing most at 2.76) and −0.11 Å for Sb–S (2.48 Å long).", "With a least direct gap of only 1.55 eV in r²SCAN+rVV10, the Raman strengths are rough, and in our test a gap of 1.2 eV gave ZnO the wrong strongest line. They grow fast as a gap narrows, so any error in the gap shows in them, and a laser of 2.33 eV that is near the real gap, or above it, gives other strengths, by resonance.", "The lowest frequency is too near zero to tell whether the crystal would distort, since for such a vibration a real one under 20 cm⁻¹ can't be told from an imaginary one.", "The polar mode at 15 cm⁻¹ is so soft that a small error in the forces would move it far.", "Its harmonic spectrum, by frozen waves, has a mode of 15i cm⁻¹ at q = (1/3, 1/3, 0), so the crystal may distort at 0 K, and all of this is for the undistorted structure.", "The remaining notes are on the crystal's structure and ground state.", "The crystal's relaxation moved far from the starting structure.", "The crystal lies 15 meV per atom above another structure of this formula, a measured one (COD 9009268) in space group P2_1/c."]}, "run_times": {"this_property": ["r²SCAN+rVV10 finite-difference Γ-point phonons with their ground state (14 atoms, 54 k-points): 82 s on 16 vCPUs (AMD EPYC).", "r²SCAN DFPT permittivity and Born charges with their ground state (14 atoms, 54 k-points, further k-points of its own for the field's response): 31 s on 16 vCPUs (AMD EPYC).", "r²SCAN DFPT Raman tensors and χ⁽²⁾ with their ground state (14 atoms, 4×4×4 k-mesh, further k-points of its own for the field's response): 2.0 min on 16 vCPUs (AMD EPYC).", "Together these used 62 vCPU-minutes."]}}